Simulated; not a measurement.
{"formula": "C11H13NO3S", "space_group": "P-1", "property": "effective masses", "method": {"name": "r²SCAN+rVV10 without spin–orbit coupling or phonons, as the bare bands' conductivity masses, averaged over each edge's carriers at 300 K", "program": "The DFT code and BoltzTraP2 26.3.1"}, "notes": ["A carrier's mass is the harmonic mean over directions.", "The distance to the next band is the least at one k-point, among the states within 0.1 eV of the edge.", "A density-of-states mass gives the effective density of states at 300 K, and can lie under the conductivity mass where a band isn't parabolic.", "Coordinates of k are in the reciprocal axes of the conventional cell.", "The remaining notes are on the crystal's structure and ground state.", "In a crystal of molecules, the gap in r²SCAN+rVV10 was typically 35 to 45% narrower than by G₀W₀ in our tests."], "values": {"electron_mass_mₑ": 8.5, "electron_masses_by_direction_mₑ": {"at 11° from [1−10]": 5.2, "at 8° from [110]": 8.4, "at 11° from the normal to the ab plane": 24}, "electron_density_of_states_mass_mₑ": 7.8, "effective_density_of_conduction_states_at_300_K_per_cm3": 5.5e+20, "conduction_bottom_at": "near k = (0.15, 0.34, −0.23)", "distance_to_the_next_conduction_band_eV": 0.1, "hole_mass_mₑ": 11, "hole_masses_by_direction_mₑ": {"at 13° from [1−10]": 5.5, "at 24° from [111]": 14, "at 9° from [10−1]": 46}, "hole_density_of_states_mass_mₑ": 7.4, "effective_density_of_valence_states_at_300_K_per_cm3": 5.1e+20, "valence_top_at": "Γ", "distance_to_the_next_valence_band_eV": 0.01}, "structure": {"cell": {"a": 6.579, "b": 7.368, "c": 11.702, "alpha": 85.15, "beta": 80.24, "gamma": 76.38}, "sites": [["C", "2i", 0.008, 0.4724, 0.3312], ["C", "2i", 0.0946, 0.5866, 0.8474], ["C", "2i", 0.091, 0.0441, 0.7661], ["C", "2i", 0.1023, 0.2946, 0.123], ["C", "2i", 0.1416, 0.4966, 0.743], ["C", "2i", 0.188, 0.794, 0.0995], ["C", "2i", 0.2039, 0.3491, 0.3033], ["C", "2i", 0.2511, 0.2607, 0.1984], ["C", "2i", 0.303, 0.8708, 0.596], ["C", "2i", 0.3542, 0.3137, 0.3898], ["C", "2i", 0.4218, 0.7152, 0.0941], ["H", "2i", 0.0271, 0.4547, 0.5886], ["H", "2i", 0.0029, 0.0275, 0.6081], ["H", "2i", 0.103, 0.6871, 0.0898], ["H", "2i", 0.1406, 0.2263, 0.0409], ["H", "2i", 0.1531, 0.9071, 0.0343], ["H", "2i", 0.2106, 0.5627, 0.9058], ["H", "2i", 0.2933, 0.4008, 0.7197], ["H", "2i", 0.2926, 0.2407, 0.4687], ["H", "2i", 0.4032, 0.165, 0.1766], ["H", "2i", 0.3851, 0.4435, 0.4148], ["H", "2i", 0.4507, 0.5996, 0.1583], ["H", "2i", 0.4882, 0.6629, 0.0081], ["H", "2i", 0.5035, 0.8213, 0.1102], ["O", "2i", 0.112, 0.8668, 0.2138], ["O", "2i", 0.2167, 0.0222, 0.833], ["O", "2i", 0.4497, 0.8031, 0.6611], ["N", "2i", 0.1286, 0.9846, 0.6527], ["S", "2i", 0.3171, 0.8272, 0.4569]], "relaxed_in": "r²SCAN+rVV10", "starting_structure": "a measured one from the Crystallography Open Database"}, "ground_state": {"method": "r²SCAN+rVV10", "program": "dft", "energy_above_hull_meV_per_atom": 185, "magnetic_order": "none"}, "notes_on_the_results": {"notes": ["The remaining notes are on the crystal's structure and ground state.", "Its volume ends 13% smaller and its cell's b ends 7% shorter than in the measured structure from which it began. The calculation leaves out thermal and zero-point expansion."], "on_the_method": {"known_error": "We have no test on crystals of molecules or on bands as narrow as its electrons' and holes', whose masses depend strongly on the functional, and whose real carriers often hop as small polarons."}}, "run_times": {"this_property": ["r²SCAN+rVV10 single point with band energies, 5 runs (58 atoms, 18 k-points): from 12 s (bands at 1 k-point) to 65 s (bands at 320 k-points) on 16 vCPUs (Intel Xeon), summing to 3.4 min.", "BoltzTraP2, band interpolation and Boltzmann transport (58 atoms, 8 bands, 317 irreducible k-points): 3 s on 4 vCPUs (AMD EPYC).", "Together these used 54 vCPU-minutes."]}}